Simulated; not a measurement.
{"formula": "C5H8LiNO4", "space_group": "P1", "property": "Raman spectrum", "method": {"name": "harmonic modes at Γ, from force constants by displacements in r²SCAN+rVV10, and Born charges and Raman tensors by perturbation theory in r²SCAN, with Placzek's formula for a powder's areas at 532 nm and 300 K, off resonance", "program": "The DFT code, with our own scripts for the modes, their symmetries and their areas", "known_error": "In our tests on 40 insulators, half of 110 measured Raman lines were met within 1.4%, and nine in ten within 7%; the line of largest area was the one that is measured strongest in 8 of 10 crystals (whose spectra we took from memory), and no efficiency was set against a measured one."}, "notes": ["Strongest means of largest area. Widths aren't calculated, and a narrow line may stand taller.", "Only a few kinds of bond are examined in naming a mode's motion, so it may also stretch others.", "Stability away from Γ wasn't calculated.", "The remaining notes are on the crystal's structure and ground state.", "The gap in r²SCAN+rVV10 is typically 20 to 30% too narrow, by our tests."], "caution": "Some of these results are doubtful; see the notes after them.", "structure": {"cell": {"a": 5.277, "b": 7.796, "c": 7.805, "alpha": 90.2, "beta": 106.76, "gamma": 95.83}, "sites": [["Li", "1a", 0.0015, 0.0018, -0.0043], ["Li", "1a", 0.2017, 0.5228, 0.4425], ["C", "1a", 0.1138, 0.8773, 0.3643], ["C", "1a", 0.181, 0.3556, 0.0857], ["C", "1a", 0.3327, 0.6692, 0.9114], ["C", "1a", 0.4161, 0.8572, 0.8875], ["C", "1a", 0.4639, 0.394, 0.0715], ["C", "1a", 0.5355, 0.587, 0.0595], ["C", "1a", 0.6825, 0.187, 0.5189], ["C", "1a", 0.7002, 0.3813, 0.5472], ["C", "1a", 0.8687, 0.9321, 0.4096], ["C", "1a", 0.9149, 0.1232, 0.4674], ["O", "1a", 0.0219, 0.2504, 0.971], ["O", "1a", 0.1254, 0.4325, 0.2078], ["O", "1a", 0.1667, 0.9427, 0.2313], ["O", "1a", 0.2351, 0.9592, 0.8536], ["O", "1a", 0.2493, 0.7747, 0.4682], ["O", "1a", 0.515, 0.44, 0.5948], ["O", "1a", 0.6535, 0.9041, 0.8979], ["O", "1a", 0.8899, 0.4762, 0.5181], ["N", "1a", 0.5006, 0.2954, 0.9189], ["N", "1a", 0.8088, 0.8225, 0.5521], ["H", "1a", 0.097, 0.1458, 0.5792], ["H", "1a", 0.1384, 0.6584, 0.9365], ["H", "1a", 0.3057, 0.6045, 0.7816], ["H", "1a", 0.3886, 0.1749, 0.8965], ["H", "1a", 0.4538, 0.3588, 0.7994], ["H", "1a", 0.495, 0.1498, 0.4143], ["H", "1a", 0.545, 0.646, 0.1887], ["H", "1a", 0.6015, 0.3501, 0.1925], ["H", "1a", 0.657, 0.1276, 0.6408], ["H", "1a", 0.6105, 0.8208, 0.5472], ["H", "1a", 0.7019, 0.2755, 0.9452], ["H", "1a", 0.734, 0.6094, 0.0418], ["H", "1a", 0.6957, 0.9113, 0.2912], ["H", "1a", 0.8421, 0.694, 0.5361], ["H", "1a", 0.9329, 0.8665, 0.676], ["H", "1a", 0.9511, 0.1958, 0.3558]], "relaxed_in": "r²SCAN+rVV10", "starting_structure": "a measured one from the Crystallography Open Database"}, "values": {"lines_allowed_by_symmetry": 111, "strongest_line_cm-1": 3029, "strongest_line_percent_of_area": 6, "strongest_line_efficiency_1e-9_per_cm_per_sr": 28, "total_efficiency_1e-9_per_cm_per_sr": 480, "lines": [{"frequency_cm-1": 57, "symmetry": "A", "area_percent_of_strongest": 56, "kinetic_energy_and_motion": "O 48%, C 37%; shifts C₅H₈O₄N groups"}, {"frequency_cm-1": 74, "symmetry": "A", "area_percent_of_strongest": 25, "kinetic_energy_and_motion": "O 54%, C 33%; shifts C₅H₈O₄N groups"}, {"frequency_cm-1": 80, "symmetry": "A", "area_percent_of_strongest": 51, "kinetic_energy_and_motion": "O 62%, C 22%; bends C₅H₈O₄N groups"}, {"frequency_cm-1": 91, "symmetry": "A", "area_percent_of_strongest": 13, "kinetic_energy_and_motion": "O 67%, C 21%; turns C₅H₈O₄N groups"}, {"frequency_cm-1": 99, "symmetry": "A", "area_percent_of_strongest": 15, "kinetic_energy_and_motion": "O 50%, C 28%"}, {"frequency_cm-1": 105, "symmetry": "A", "area_percent_of_strongest": 7, "kinetic_energy_and_motion": "O 59%, C 18%"}, {"frequency_cm-1": 112, "symmetry": "A", "area_percent_of_strongest": 6, "kinetic_energy_and_motion": "C 49%, O 28%, H 20%; bends C₅H₈O₄N groups"}, {"frequency_cm-1": 129, "symmetry": "A", "area_percent_of_strongest": 51, "kinetic_energy_and_motion": "O 66%, C 19%"}, {"frequency_cm-1": 138, "symmetry": "A", "area_percent_of_strongest": 15, "kinetic_energy_and_motion": "O 43%, C 37%; bends C₅H₈O₄N groups"}, {"frequency_cm-1": 152, "symmetry": "A", "area_percent_of_strongest": 10, "kinetic_energy_and_motion": "O 51%, C 21%"}, {"frequency_cm-1": 155, "symmetry": "A", "area_percent_of_strongest": 4, "kinetic_energy_and_motion": "O 62%, C 25%; bends C₅H₈O₄N groups"}, {"frequency_cm-1": 163, "symmetry": "A", "area_percent_of_strongest": 14, "kinetic_energy_and_motion": "O 49%, N 17%, C 17%"}, {"frequency_cm-1": 171, "symmetry": "A", "area_percent_of_strongest": 9, "kinetic_energy_and_motion": "O 50%, C 24%"}, {"frequency_cm-1": 177, "symmetry": "A", "area_percent_of_strongest": 5, "kinetic_energy_and_motion": "O 36%, C 30%, H 20%; bends C₅H₈O₄N groups"}, {"frequency_cm-1": 190, "symmetry": "A", "area_percent_of_strongest": 28, "kinetic_energy_and_motion": "O 57%, C 22%; bends C₅H₈O₄N groups"}, {"frequency_cm-1": 198, "symmetry": "A", "area_percent_of_strongest": 18, "kinetic_energy_and_motion": "O 66%, C 21%; bends C₅H₈O₄N groups"}, {"frequency_cm-1": 199, "symmetry": "A", "area_percent_of_strongest": 7, "kinetic_energy_and_motion": "O 57%, C 21%; bends C₅H₈O₄N groups"}, {"frequency_cm-1": 211, "symmetry": "A", "area_percent_of_strongest": 8, "kinetic_energy_and_motion": "O 57%, C 29%; bends C₅H₈O₄N groups"}, {"frequency_cm-1": 243, "symmetry": "A", "area_percent_of_strongest": 14, "kinetic_energy_and_motion": "O 67%, C 23%; bends C₅H₈O₄N groups"}, {"frequency_cm-1": 252, "symmetry": "A", "area_percent_of_strongest": 7, "kinetic_energy_and_motion": "O 46%, C 26%; bends C₅H₈O₄N groups"}, {"frequency_cm-1": 275, "symmetry": "A", "area_percent_of_strongest": 3, "kinetic_energy_and_motion": "O 55%, C 21%; bends C₅H₈O₄N groups"}, {"frequency_cm-1": 316, "symmetry": "A", "area_percent_of_strongest": 11, "kinetic_energy_and_motion": "O 45%, C 24%, N 18%; bends C₅H₈O₄N groups"}, {"frequency_cm-1": 339, "symmetry": "A", "area_percent_of_strongest": 3, "kinetic_energy_and_motion": "O 33%, N 27%, C 23%; bends C₅H₈O₄N groups"}, {"frequency_cm-1": 344, "symmetry": "A", "area_percent_of_strongest": 7, "kinetic_energy_and_motion": "O 32%, N 22%, H 22%; bends C₅H₈O₄N groups"}, {"frequency_cm-1": 391, "symmetry": "A", "area_percent_of_strongest": 8, "kinetic_energy_and_motion": "Li 27%, N 24%, O 23%; bends C₅H₈O₄N groups"}, {"frequency_cm-1": 402, "symmetry": "A", "area_percent_of_strongest": 2, "kinetic_energy_and_motion": "Li 69%"}, {"frequency_cm-1": 422, "symmetry": "A", "area_percent_of_strongest": 6, "kinetic_energy_and_motion": "Li 53%"}, {"frequency_cm-1": 430, "symmetry": "A", "area_percent_of_strongest": 5, "kinetic_energy_and_motion": "C 23%, H 22%, N 20%; bends C₅H₈O₄N groups"}, {"frequency_cm-1": 445, "symmetry": "A", "area_percent_of_strongest": 2, "kinetic_energy_and_motion": "Li 41%, O 26%, C 18%"}, {"frequency_cm-1": 450, "symmetry": "A", "area_percent_of_strongest": 3, "kinetic_energy_and_motion": "Li 63%, O 15%"}, {"frequency_cm-1": 462, "symmetry": "A", "area_percent_of_strongest": 2, "kinetic_energy_and_motion": "Li 76%"}, {"frequency_cm-1": 468, "symmetry": "A", "area_percent_of_strongest": 3, "kinetic_energy_and_motion": "Li 57%, O 18%"}, {"frequency_cm-1": 489, "symmetry": "A", "area_percent_of_strongest": 10, "kinetic_energy_and_motion": "C 36%, H 26%, O 15%; bends C₅H₈O₄N groups"}, {"frequency_cm-1": 495, "symmetry": "A", "area_percent_of_strongest": 6, "kinetic_energy_and_motion": "H 58%, O 17%; bends C₅H₈O₄N groups"}, {"frequency_cm-1": 519, "symmetry": "A", "area_percent_of_strongest": 8, "kinetic_energy_and_motion": "H 47%, O 23%; bends C₅H₈O₄N groups"}, {"frequency_cm-1": 534, "symmetry": "A", "area_percent_of_strongest": 2, "kinetic_energy_and_motion": "O 36%, C 26%, Li 25%; bends C₅H₈O₄N groups"}, {"frequency_cm-1": 538, "symmetry": "A", "area_percent_of_strongest": 2, "kinetic_energy_and_motion": "H 37%, Li 29%, O 18%; bends C₅H₈O₄N groups"}, {"frequency_cm-1": 544, "symmetry": "A", "area_percent_of_strongest": 4, "kinetic_energy_and_motion": "O 32%, N 18%, H 18%; bends C₅H₈O₄N groups"}, {"frequency_cm-1": 551, "symmetry": "A", "area_percent_of_strongest": 4, "kinetic_energy_and_motion": "H 34%, O 23%, N 20%; bends C₅H₈O₄N groups"}, {"frequency_cm-1": 593, "symmetry": "A", "area_percent_of_strongest": 3, "kinetic_energy_and_motion": "H 45%, C 39%; bends C₅H₈O₄N groups"}, {"frequency_cm-1": 620, "symmetry": "A", "area_percent_of_strongest": 9, "kinetic_energy_and_motion": "C 47%, H 27%, O 25%; bends C₅H₈O₄N groups"}, {"frequency_cm-1": 652, "symmetry": "A", "area_percent_of_strongest": 6, "kinetic_energy_and_motion": "C 47%, O 37%; bends C₅H₈O₄N groups"}, {"frequency_cm-1": 663, "symmetry": "A", "area_percent_of_strongest": 6, "kinetic_energy_and_motion": "C 45%, O 43%; bends C₅H₈O₄N groups"}, {"frequency_cm-1": 724, "symmetry": "A", "area_percent_of_strongest": 5, "kinetic_energy_and_motion": "C 44%, O 35%, H 19%; bends C₅H₈O₄N groups"}, {"frequency_cm-1": 731, "symmetry": "A", "area_percent_of_strongest": 2, "kinetic_energy_and_motion": "C 39%, O 35%, H 24%; bends C₅H₈O₄N groups"}, {"frequency_cm-1": 765, "symmetry": "A", "area_percent_of_strongest": 8, "kinetic_energy_and_motion": "C 45%, H 38%; bends C₅H₈O₄N groups"}, {"frequency_cm-1": 774, "symmetry": "A", "area_percent_of_strongest": 3, "kinetic_energy_and_motion": "C 56%, H 23%, O 20%; bends C₅H₈O₄N groups"}, {"frequency_cm-1": 807, "symmetry": "A", "area_percent_of_strongest": 5, "kinetic_energy_and_motion": "H 44%, C 42%; bends C₅H₈O₄N groups"}, {"frequency_cm-1": 826, "symmetry": "A", "area_percent_of_strongest": 2, "kinetic_energy_and_motion": "C 58%, O 23%, H 19%; bends C₅H₈O₄N groups"}, {"frequency_cm-1": 870, "symmetry": "A", "area_percent_of_strongest": 19, "kinetic_energy_and_motion": "C 46%, O 28%, H 17%"}, {"frequency_cm-1": 886, "symmetry": "A", "area_percent_of_strongest": 9, "kinetic_energy_and_motion": "C 46%, O 21%, H 20%"}, {"frequency_cm-1": 946, "symmetry": "A", "area_percent_of_strongest": 16, "kinetic_energy_and_motion": "C 44%, O 37%; stretches C–C"}, {"frequency_cm-1": 952, "symmetry": "A", "area_percent_of_strongest": 7, "kinetic_energy_and_motion": "C 46%, O 27%, H 24%; stretches C–C"}, {"frequency_cm-1": 957, "symmetry": "A", "area_percent_of_strongest": 5, "kinetic_energy_and_motion": "C 44%, H 27%, O 21%"}, {"frequency_cm-1": 968, "symmetry": "A", "area_percent_of_strongest": 9, "kinetic_energy_and_motion": "C 49%, O 31%, H 17%"}, {"frequency_cm-1": 1015, "symmetry": "A", "area_percent_of_strongest": 10, "kinetic_energy_and_motion": "C 55%, H 36%; bends C₅H₈O₄N groups"}, {"frequency_cm-1": 1023, "symmetry": "A", "area_percent_of_strongest": 2, "kinetic_energy_and_motion": "H 55%, C 41%; bends C₅H₈O₄N groups"}, {"frequency_cm-1": 1054, "symmetry": "A", "area_percent_of_strongest": 8, "kinetic_energy_and_motion": "C 48%, H 46%; bends C₅H₈O₄N groups"}, {"frequency_cm-1": 1080, "symmetry": "A", "area_percent_of_strongest": 4, "kinetic_energy_and_motion": "C 68%, H 28%; stretches C–C"}, {"frequency_cm-1": 1094, "symmetry": "A", "area_percent_of_strongest": 12, "kinetic_energy_and_motion": "C 73%"}, {"frequency_cm-1": 1105, "symmetry": "A", "area_percent_of_strongest": 3, "kinetic_energy_and_motion": "C 54%, H 36%"}, {"frequency_cm-1": 1147, "symmetry": "A", "area_percent_of_strongest": 3, "kinetic_energy_and_motion": "H 75%, C 19%; bends C₅H₈O₄N groups"}, {"frequency_cm-1": 1151, "symmetry": "A", "area_percent_of_strongest": 3, "kinetic_energy_and_motion": "H 75%, C 18%; bends C₅H₈O₄N groups"}, {"frequency_cm-1": 1167, "symmetry": "A", "area_percent_of_strongest": 7, "kinetic_energy_and_motion": "H 81%; bends C₅H₈O₄N groups"}, {"frequency_cm-1": 1168, "symmetry": "A", "area_percent_of_strongest": 7, "kinetic_energy_and_motion": "H 80%; bends C₅H₈O₄N groups"}, {"frequency_cm-1": 1213, "symmetry": "A", "area_percent_of_strongest": 5, "kinetic_energy_and_motion": "H 67%, C 28%; bends C₅H₈O₄N groups"}, {"frequency_cm-1": 1237, "symmetry": "A", "area_percent_of_strongest": 1, "kinetic_energy_and_motion": "H 70%, C 23%; bends C₅H₈O₄N groups"}, {"frequency_cm-1": 1265, "symmetry": "A", "area_percent_of_strongest": 3, "kinetic_energy_and_motion": "H 67%, C 28%; bends C₅H₈O₄N groups"}, {"frequency_cm-1": 1273, "symmetry": "A", "area_percent_of_strongest": 2, "kinetic_energy_and_motion": "H 70%, C 25%; bends C₅H₈O₄N groups"}, {"frequency_cm-1": 1302, "symmetry": "A", "area_percent_of_strongest": 9, "kinetic_energy_and_motion": "H 66%, C 26%; bends C₅H₈O₄N groups"}, {"frequency_cm-1": 1312, "symmetry": "A", "area_percent_of_strongest": 4, "kinetic_energy_and_motion": "H 66%, C 27%; bends C₅H₈O₄N groups"}, {"frequency_cm-1": 1324, "symmetry": "A", "area_percent_of_strongest": 13, "kinetic_energy_and_motion": "H 70%, C 21%; bends C₅H₈O₄N groups"}, {"frequency_cm-1": 1339, "symmetry": "A", "area_percent_of_strongest": 14, "kinetic_energy_and_motion": "H 83%; bends C₅H₈O₄N groups"}, {"frequency_cm-1": 1362, "symmetry": "A", "area_percent_of_strongest": 6, "kinetic_energy_and_motion": "H 59%, C 34%; bends C₅H₈O₄N groups"}, {"frequency_cm-1": 1374, "symmetry": "A", "area_percent_of_strongest": 19, "kinetic_energy_and_motion": "H 66%, C 21%; bends C₅H₈O₄N groups"}, {"frequency_cm-1": 1376, "symmetry": "A", "area_percent_of_strongest": 7, "kinetic_energy_and_motion": "H 63%, C 26%; bends C₅H₈O₄N groups"}, {"frequency_cm-1": 1381, "symmetry": "A", "area_percent_of_strongest": 8, "kinetic_energy_and_motion": "H 65%, C 33%; bends C₅H₈O₄N groups"}, {"frequency_cm-1": 1410, "symmetry": "A", "area_percent_of_strongest": 3, "kinetic_energy_and_motion": "C 48%, O 29%, H 23%; stretches C–O symmetrically"}, {"frequency_cm-1": 1413, "symmetry": "A", "area_percent_of_strongest": 2, "kinetic_energy_and_motion": "C 56%, O 28%, H 15%; stretches C–O"}, {"frequency_cm-1": 1428, "symmetry": "A", "area_percent_of_strongest": 25, "kinetic_energy_and_motion": "C 43%, H 35%, O 21%"}, {"frequency_cm-1": 1430, "symmetry": "A", "area_percent_of_strongest": 19, "kinetic_energy_and_motion": "H 75%, C 18%; bends C₅H₈O₄N groups"}, {"frequency_cm-1": 1438, "symmetry": "A", "area_percent_of_strongest": 11, "kinetic_energy_and_motion": "C 53%, O 25%, H 21%; stretches C–O symmetrically"}, {"frequency_cm-1": 1458, "symmetry": "A", "area_percent_of_strongest": 7, "kinetic_energy_and_motion": "H 76%, C 18%; bends C₅H₈O₄N groups"}, {"frequency_cm-1": 1468, "symmetry": "A", "area_percent_of_strongest": 7, "kinetic_energy_and_motion": "H 86%; bends C₅H₈O₄N groups"}, {"frequency_cm-1": 1477, "symmetry": "A", "area_percent_of_strongest": 7, "kinetic_energy_and_motion": "H 91%; bends C₅H₈O₄N groups"}, {"frequency_cm-1": 1527, "symmetry": "A", "area_percent_of_strongest": 8, "kinetic_energy_and_motion": "H 68%, C 17%; bends C₅H₈O₄N groups"}, {"frequency_cm-1": 1565, "symmetry": "A", "area_percent_of_strongest": 3, "kinetic_energy_and_motion": "C 58%, O 21%, H 19%; stretches C–O antisymmetrically"}, {"frequency_cm-1": 1595, "symmetry": "A", "area_percent_of_strongest": 3, "kinetic_energy_and_motion": "H 46%, C 35%"}, {"frequency_cm-1": 1611, "symmetry": "A", "area_percent_of_strongest": 8, "kinetic_energy_and_motion": "H 65%, C 19%; bends C₅H₈O₄N groups"}, {"frequency_cm-1": 1628, "symmetry": "A", "area_percent_of_strongest": 6, "kinetic_energy_and_motion": "C 45%, H 35%, O 18%; stretches C–O antisymmetrically"}, {"frequency_cm-1": 1640, "symmetry": "A", "area_percent_of_strongest": 3, "kinetic_energy_and_motion": "H 44%, C 39%, O 16%"}, {"frequency_cm-1": 1661, "symmetry": "A", "area_percent_of_strongest": 2, "kinetic_energy_and_motion": "C 58%, O 25%, H 17%; stretches C–O antisymmetrically"}, {"frequency_cm-1": 1676, "symmetry": "A", "area_percent_of_strongest": 7, "kinetic_energy_and_motion": "H 87%; bends C₅H₈O₄N groups"}, {"frequency_cm-1": 1686, "symmetry": "A", "area_percent_of_strongest": 2, "kinetic_energy_and_motion": "H 94%; bends C₅H₈O₄N groups"}, {"frequency_cm-1": 1697, "symmetry": "A", "area_percent_of_strongest": 1, "kinetic_energy_and_motion": "H 94%; bends C₅H₈O₄N groups"}, {"frequency_cm-1": 2878, "symmetry": "A", "area_percent_of_strongest": 71, "kinetic_energy_and_motion": "H 92%; stretches N–H"}, {"frequency_cm-1": 2949, "symmetry": "A", "area_percent_of_strongest": 92, "kinetic_energy_and_motion": "H 92%; stretches N–H"}, {"frequency_cm-1": 3004, "symmetry": "A", "area_percent_of_strongest": 98, "kinetic_energy_and_motion": "H 95%; stretches C–H symmetrically"}, {"frequency_cm-1": 3019, "symmetry": "A", "area_percent_of_strongest": 76, "kinetic_energy_and_motion": "H 93%; stretches N–H"}, {"frequency_cm-1": 3029, "symmetry": "A", "area_percent_of_strongest": 100, "kinetic_energy_and_motion": "H 95%; stretches C–H symmetrically"}, {"frequency_cm-1": 3036, "symmetry": "A", "area_percent_of_strongest": 69, "kinetic_energy_and_motion": "H 93%; stretches C–H"}, {"frequency_cm-1": 3043, "symmetry": "A", "area_percent_of_strongest": 45, "kinetic_energy_and_motion": "H 92%; stretches C–H"}, {"frequency_cm-1": 3047, "symmetry": "A", "area_percent_of_strongest": 18, "kinetic_energy_and_motion": "H 95%; stretches C–H symmetrically"}, {"frequency_cm-1": 3054, "symmetry": "A", "area_percent_of_strongest": 34, "kinetic_energy_and_motion": "H 93%; stretches C–H"}, {"frequency_cm-1": 3070, "symmetry": "A", "area_percent_of_strongest": 73, "kinetic_energy_and_motion": "H 92%; stretches C–H"}, {"frequency_cm-1": 3074, "symmetry": "A", "area_percent_of_strongest": 42, "kinetic_energy_and_motion": "H 91%; stretches C–H antisymmetrically"}, {"frequency_cm-1": 3092, "symmetry": "A", "area_percent_of_strongest": 15, "kinetic_energy_and_motion": "H 91%; stretches C–H antisymmetrically"}, {"frequency_cm-1": 3100, "symmetry": "A", "area_percent_of_strongest": 9, "kinetic_energy_and_motion": "H 91%; stretches C–H antisymmetrically"}, {"frequency_cm-1": 3176, "symmetry": "A", "area_percent_of_strongest": 90, "kinetic_energy_and_motion": "H 95%; stretches N–H"}, {"frequency_cm-1": 3196, "symmetry": "A", "area_percent_of_strongest": 44, "kinetic_energy_and_motion": "H 93%; stretches N–H"}, {"frequency_cm-1": 3223, "symmetry": "A", "area_percent_of_strongest": 23, "kinetic_energy_and_motion": "H 91%; stretches N–H antisymmetrically"}], "optical_modes_by_where_symmetry_allows_them": {"Raman and infrared": "111A"}, "mean_electronic_permittivity": 2.54}, "ground_state": {"method": "r²SCAN+rVV10", "program": "dft", "energy_above_hull_meV_per_atom": 85, "magnetic_order": "none"}, "notes_on_the_results": {"notes": ["The line at 3004 cm⁻¹ is 98% as strong as the strongest, so a small error could make them change places.", "In the vibration at 3029 cm⁻¹, with the largest move of an atom taken as 0.1 Å, the first-order changes of length include −0.01 to +0.11 Å for C–H (1.09 to 1.10 Å long).", "For the three strongest lines, the sites with at least 15% of the kinetic energy are: H3 (48%) and H2 (37%) in the A line at 3029 cm⁻¹; H9 (46%) and H6 (46%) in the A line at 3004 cm⁻¹; H14 (91%) in the A line at 2949 cm⁻¹. An element's sites are numbered in the structure's order.", "Polar modes are given at their transverse frequencies, with only the Raman area that is scattered within about 15 cm⁻¹ of those. Their longitudinal and oblique waves scatter at other frequencies, up to 3240 cm⁻¹, and are left out of the lines, the total and the shares."]}, "run_times": {"this_property": ["r²SCAN+rVV10 finite-difference Γ-point phonons with their ground state (38 atoms, 32 k-points): 17 min on 16 vCPUs (Intel Xeon).", "r²SCAN DFPT permittivity and Born charges with their ground state (38 atoms, 32 k-points, further k-points of its own for the field's response): 27 s on 16 vCPUs (Intel Xeon).", "r²SCAN DFPT Raman tensors and χ⁽²⁾ with their ground state (38 atoms, 12 k-points, 36-point k-mesh for the density and further k-points of its own for the field's response): 2.6 min on 16 vCPUs (Intel Xeon).", "Together these used 5.3 vCPU-hours."]}}